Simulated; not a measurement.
{"formula": "LuCo5P3", "space_group": "Pnma", "property": "electric field gradients and quadrupole couplings", "method": {"name": "r²SCAN", "program": "dft", "known_error": "In our tests on 74 crystals, none a known magnet or with a U, 83 quadrupole couplings lay typically 10% from the measured ones, but small ones can be far off, and in four salts with nearly degenerate d orbitals Fe's Mössbauer splittings were mostly 1.6 to 3 times too large."}, "notes": ["The gradients are for atoms at rest. Vzz is the tensor's principal value of largest size. A coupling is the size of eQVzz/h, for the isotope's tabulated quadrupole moment Q (Stone, IAEA, INDC(NDS)-0833, 2021). A site's number counts its element's sites in the structure's order.", "Spin–orbit coupling is left out, which can move the gradients at and beside Lu. In our tests it moved some heavy elements' by next to nothing, and Bi's in Bi₂Se₃ by over half.", "The remaining notes are on the crystal's structure and ground state.", "r²SCAN can give a metal moments that are too large, or that the real one lacks, and can choose the wrong order."], "caution": "Some of these results are doubtful; see the notes after them.", "structure": {"cell": {"a": 11.594, "b": 3.612, "c": 10.123}, "sites": [["Lu", "4c", 0.2021, 0.25, 0.0811], ["Co", "4c", 0.1757, 0.25, 0.7781], ["Co", "4c", 0.1987, 0.25, 0.3823], ["Co", "4c", 0.4326, 0.25, 0.9658], ["Co", "4c", 0.4867, 0.25, 0.5936], ["Co", "4c", 0.4906, 0.25, 0.2129], ["P", "4c", 0.1146, 0.25, 0.5799], ["P", "4c", 0.3671, 0.25, 0.768], ["P", "4c", 0.3913, 0.25, 0.3994]], "relaxed_in": "r²SCAN", "starting_structure": "a calculated one from the Materials Project"}, "values": {"sites": {"Lu": {"Vzz_1e21_V_per_m2": -4.08, "asymmetry": 0.89, "isotope": "175Lu", "quadrupole_coupling_size_MHz": 344, "highest_NQR_line_MHz": 67.4}, "Co1": {"Vzz_1e21_V_per_m2": 1.04, "asymmetry": 0.32, "Vzz_axis": "towards a neighbouring P", "isotope": "59Co", "quadrupole_coupling_size_MHz": 10.6, "highest_NQR_line_MHz": 2.25}, "Co2": {"Vzz_1e21_V_per_m2": -1.02, "asymmetry": 0.64, "isotope": "59Co", "quadrupole_coupling_size_MHz": 10.3, "highest_NQR_line_MHz": 2.12}, "Co3": {"Vzz_1e21_V_per_m2": -1.81, "asymmetry": 0.75, "isotope": "59Co", "quadrupole_coupling_size_MHz": 18.4, "highest_NQR_line_MHz": 3.71}, "Co4": {"Vzz_1e21_V_per_m2": -1.55, "asymmetry": 0.73, "isotope": "59Co", "quadrupole_coupling_size_MHz": 15.7, "highest_NQR_line_MHz": 3.18}, "Co5": {"Vzz_1e21_V_per_m2": -2.79, "asymmetry": 0.44, "isotope": "59Co", "quadrupole_coupling_size_MHz": 28.3, "highest_NQR_line_MHz": 5.95}, "P1": {"Vzz_1e21_V_per_m2": -3.19, "asymmetry": 0.06}, "P2": {"Vzz_1e21_V_per_m2": -2.26, "asymmetry": 0.43}, "P3": {"Vzz_1e21_V_per_m2": 0.43, "asymmetry": 0.51}}}, "ground_state": {"method": "r²SCAN", "program": "dft", "energy_above_hull_meV_per_atom": 0, "magnetic_order": "ferrimagnetic", "kind_of_order_is_decided_in_this_method": false}, "notes_on_the_results": {"notes": ["By Löwdin's projections, Co3's d orbitals hold 8.04 electrons, and dxy + dx²−y² − (dxz + dyz)/2 − dz² is −0.09, with z along the axis of Vzz; Co4's d orbitals hold 8.01 electrons, and dxy + dx²−y² − (dxz + dyz)/2 − dz² is −0.02, with z along the axis of Vzz; Co5's d orbitals hold 7.89 electrons, and dxy + dx²−y² − (dxz + dyz)/2 − dz² is −0.03, with z along the axis of Vzz. These counts move charge from anions to cations, so they compare only between sites with like neighbours, and to about 0.03 electron. A positive imbalance makes Vzz more positive, but uneven p orbitals, which aren't counted, often outweigh it.", "At Lu, P1, P2 and P3, a coarser mesh of k-points may change the gradient by up to a quarter, or by 0.04 × 10²¹ V/m² where it is small.", "The gradients are those of the magnetic state, whose order, uneven filling of the orbitals or slight distortion can give a site a gradient or an asymmetry that the structure's symmetry forbids. Where it makes a site's atoms differ, the largest is given. Vzz runs from +0.97 to +1.04 at Co1, from −1.02 to +0.57 at Co2, from −1.81 to +1.62 at Co3, from −1.55 to −1.36 at Co4, from −2.79 to +2.55 at Co5, from −4.08 to −3.85 at Lu, from −3.19 to −2.95 at P1, from −2.26 to −2.01 at P2 and from −0.41 to +0.43 at P3. An NQR line leaves out the hyperfine field of that order, which would split it.", "Where the asymmetry is near 1, Vzz's sign and axis say little.", "The remaining notes are on the crystal's structure and ground state.", "The magnetic order is undecided, since the lowest states are too close to rank with confidence.", "In its magnetic order, a distortion shifts atoms by up to 0.03 Å, which is averaged out in the structure that is given."]}, "run_times": {"this_property": ["r²SCAN single point with electric field gradients, 2 runs (36 atoms, spin-polarised): 12 min (120 k-points) and 30 min (240 k-points) on 16 vCPUs (Intel Xeon).", "r²SCAN single point (36 atoms, 240 k-points, spin-polarised): 39 min on 16 vCPUs (Intel Xeon).", "Together these used 22 vCPU-hours."]}}